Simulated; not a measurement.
{"formula": "KHgCdCl5", "space_group": "C2/c", "property": "relaxed structure and formation energy", "method": {"name": "r²SCAN+rVV10", "program": "dft"}, "notes": ["A learned potential took the relaxation's first steps, and DFT finished it. No distortion of lower symmetry was looked for, except any that an order of spins or orbitals brings, so the crystal may be unstable against one.", "The values with spin–orbit coupling rest on a further run, with no atom moved. All the others leave it out.", "The hull is built from a list of measured and predicted phases of these elements, in the same method. Most of those were relaxed by a learned potential and then loosely by DFT, which in a few left the potential's cell as it was.", "A label such as Cl1 counts that element's sites, in the structure's order.", "The formation energy is relative to bcc K, solid Hg, hcp Cd and Cl₂ molecules.", "Our list of phases has no other structure of this formula, so none was compared.", "The gap of a halide in r²SCAN+rVV10 is typically 25 to 35% too narrow, by our tests."], "values": {"formation_energy_eV_per_atom": -1.403, "energy_above_hull_meV_per_atom": 50, "cohesive_energy_eV_per_atom": 2.6, "band_gap_eV": 2.89, "gap_is_direct": false, "least_direct_gap_eV": 3.0, "density_g_per_cm3": 3.91, "volume_Å3_per_atom": 28.08, "magnetic_order": "none", "formation_energy_with_spin_orbit_eV_per_atom": -1.401, "band_gap_with_spin_orbit_eV": 2.88, "least_direct_gap_with_spin_orbit_eV": 2.99, "dimensions_of_bonding": 3, "is_polar": false, "nearest_neighbours_Å": {"Hg–Cl": 2.49, "Cd–Cl": 2.55, "K–Cl": 3.09}, "neighbours": {"K": "9 Cl at 3.09 to 3.76 Å", "Hg": "4 Cl (2 at 2.49 and 2 at 2.52 Å) [HgCl₄ tetrahedron, angles 98 to 120°]", "Cd": "6 Cl (2 at 2.55, 2 at 2.65 and 2 at 2.69 Å) [CdCl₆ octahedron, angles 81 to 99°]", "Cl1": "2 Cd at 2.55 Å (135° apart) and 1 K at 3.14 Å", "Cl2": "1 Hg at 2.49 Å, 1 Cd at 2.65 Å (Hg–Cl–Cd 121°) and 2 K at 3.09 and 3.53 Å", "Cl3": "1 Hg at 2.52 Å, 1 Cd at 2.69 Å (Hg–Cl–Cd 125°) and 2 K at 3.27 and 3.76 Å"}, "shortest_distances_of_other_pairs_Å": {"K–Hg": 3.96}, "lowest_mixture_of_other_formulas": [{"formula": "KCdCl3", "space_group": "Pnma", "share_of_atoms": 0.625, "formation_energy_eV_per_atom": -1.818, "structure_is_from": "the Materials Project"}, {"formula": "HgCl2", "space_group": "Pnma", "share_of_atoms": 0.375, "formation_energy_eV_per_atom": -0.845, "structure_is_from": "the Materials Project"}], "energy_above_that_mixture_meV_per_atom": 50}, "structure": {"cell": {"a": 8.585, "b": 11.863, "c": 9.423, "beta": 110.59}, "sites": [["K", "4e", 0, 0.3462, 0.25], ["Hg", "4e", 0, 0.6795, 0.25], ["Cd", "4a", 0, 0, 0], ["Cl", "4e", 0, 0.0817, 0.25], ["Cl", "8f", 0.1236, 0.2014, 0.599], ["Cl", "8f", 0.185, 0.4409, 0.9628]], "relaxed_in": "r²SCAN+rVV10", "before_relaxation": {"source": "a calculated one from the Alexandria database", "space_group": "C2/c", "cell": {"a": 8.873, "b": 12.254, "c": 9.703, "beta": 112.22}, "sites": [["K", "4e", 0, 0.3372, 0.25], ["Hg", "4e", 0, 0.6824, 0.25], ["Cd", "4a", 0, 0, 0], ["Cl", "4e", 0, 0.0756, 0.25], ["Cl", "8f", 0.1144, 0.2028, 0.5959], ["Cl", "8f", 0.1858, 0.4477, 0.9472]]}}, "notes_on_the_results": {"notes": ["Through its 4 Cl, Hg shares corners with 4 Cd. Through its 6 Cl, Cd shares corners with 4 Hg and 2 Cd (Cd–Cl–Cd 135°). That count leaves out K.", "No moments survive from a start with parallel spins.", "The band gap is indirect, from the zone-boundary point k = (0, 1, 0) to Γ. The least direct gap lies at Γ. Here k is in the reciprocal axes of the conventional cell."], "on_the_method": {"known_error": "On compounds with a large volume per atom in our tests, it missed measured formation enthalpies by 0.06 eV per atom and volumes by 1.7% on average. Its competing phases and elements may have used any of our builds. Put on one zero, their energies agreed within 0.13 meV per atom in nine of ten, but about one magnetic run in fifty ended in another state."}}, "run_times": {"relaxation_and_ground_state": ["The learned potential PET-MAD, first guess at the structure, which DFT may not use (16 atoms): 10 s on 4 vCPUs (AMD EPYC).", "r²SCAN+rVV10 single point, 2 runs (16 atoms): 8 s (3×3×3 k-mesh, spin-polarised) and 12 s (100 k-points) on 16 vCPUs (Intel Xeon).", "r²SCAN+rVV10 single point (16 atoms, 18 k-points): 9 s on 4 vCPUs (Intel Xeon).", "r²SCAN+rVV10 relaxation (16 atoms, 3×3×3 k-mesh, 6 steps): 15 s on 16 vCPUs (Intel Xeon).", "r²SCAN+rVV10 single point with band energies (16 atoms, 24 k-points, bands at 56 k-points): 14 s on 16 vCPUs (Intel Xeon).", "r²SCAN+rVV10 single point with band energies (16 atoms, 24 k-points, bands at 10 k-points): 16 s on 4 vCPUs (Intel Xeon).", "r²SCAN+rVV10+SOC single point with band energies (16 atoms, 18 k-points, bands at 12 k-points): 18 s on 16 vCPUs (Intel Xeon).", "Together these used 20 vCPU-minutes."]}}